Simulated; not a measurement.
{"formula": "C4H12Cl4Se2Te", "space_group": "P2_1/c", "property": "spin–orbit splittings at the band edges", "method": {"name": "r²SCAN with spin–orbit coupling", "program": "dft", "known_error": "In our tests on 11 semiconductors with no atom heavier than tellurium, r²SCAN's split-off energies were typically 5% under the measured ones (in Carrier and Wei, arXiv:cond-mat/0403409), while its gaps are usually too narrow, and its spin splittings have had only one test against measurement (Sakano et al., arXiv:1205.3005)."}, "notes": ["The bands, and so the gap, were made self-consistent with spin–orbit coupling, with no atom moved.", "The crystal has an inversion, which with time reversal keeps every level twofold, so no band's spins are split.", "Coordinates of k are in the reciprocal axes of the conventional cell.", "The remaining notes are on the crystal's structure and ground state.", "With spin–orbit coupling a gap in r²SCAN+rVV10 is usually too narrow, so it needn't be nearer the real one than the gap without."], "caution": "The crystal's structure or ground state is in some doubt; see the notes after the results.", "structure": {"cell": {"a": 6.375, "b": 13.092, "c": 8.559, "beta": 115.63}, "sites": [["C", "4e", 0.1262, 0.231, 0.635], ["C", "4e", 0.4712, 0.1287, 0.372], ["H", "4e", 0.0092, 0.2356, 0.1834], ["H", "4e", 0.0289, 0.2024, 0.5039], ["H", "4e", 0.2327, 0.1705, 0.7191], ["H", "4e", 0.33, 0.1108, 0.4066], ["H", "4e", 0.4163, 0.5631, 0.1095], ["H", "4e", 0.4293, 0.6948, 0.0574], ["Te", "2a", 0, 0, 0], ["Se", "4e", 0.3392, 0.1644, 0.1276], ["Cl", "4e", 0.1167, 0.536, 0.2575], ["Cl", "4e", 0.2989, 0.6266, 0.6931]], "relaxed_in": "r²SCAN+rVV10", "starting_structure": "a measured one from the Crystallography Open Database"}, "values": {"r²SCAN_gap_without_the_coupling_eV": 1.91, "r²SCAN_gap_with_the_coupling_eV": 1.76, "valence_top_at": "zone-boundary point k = (0.5, 0, 0)", "conduction_bottom_at": "zone-boundary point k = (0.5, 0, 0)", "valence_spin_splitting_meV": 0, "valence_spin_splitting_coefficient_α_eV_Å": 0, "conduction_spin_splitting_meV": 0, "conduction_spin_splitting_coefficient_α_eV_Å": 0}, "ground_state": {"method": "r²SCAN+rVV10", "program": "dft", "energy_above_hull_meV_per_atom": 27, "magnetic_order": "none"}, "notes_on_the_results": {"notes": ["Without the coupling, neither edge is a threefold level that lies clear of the other bands, so no split-off energy is given.", "The remaining notes are on the crystal's structure and ground state.", "In our tests on crystals of molecules, so narrow a gap in r²SCAN+rVV10 was typically 25 to 40% narrower than HSE06's, which may itself be too narrow."]}, "run_times": {"this_property": ["r²SCAN single point, 2 runs (46 atoms): 14 s (20 k-points) and 35 s (60 k-points) on 16 vCPUs (Intel Xeon).", "r²SCAN single point with band energies, 3 runs (46 atoms, 20 k-points): from 14 s (bands at 10 k-points) to 29 s (bands at 34 k-points) on 16 vCPUs (Intel Xeon), summing to 72 s.", "r²SCAN+SOC single point with band energies (46 atoms, 20 k-points, with a search for the band edges over many further k-points): 53 s on 16 vCPUs (Intel Xeon).", "Together these used 46 vCPU-minutes."]}}